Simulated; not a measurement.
{"formula": "Y5Au2Sn", "space_group": "I4/mcm", "property": "relaxed structure and formation energy", "method": {"name": "r²SCAN", "program": "our DFT code", "known_error": "On alloys and other crystals with few anions or none in our tests, it missed measured formation enthalpies by 0.05 eV per atom and volumes by 1.5% on average. Its competing phases and elements may have used any of our builds. Put on one zero, their energies agreed within 0.13 meV per atom in nine of ten, but about one magnetic run in fifty ended in another state."}, "notes": ["A learned potential took the relaxation's first steps, and DFT finished it. No distortion of lower symmetry was looked for, except any that an order of spins or orbitals brings, so the crystal may be unstable against one.", "The values with spin–orbit coupling rest on a further run, with no atom moved. All the others leave it out. In our tests on six compounds, our DFT code and VASP differed by 0.01 eV per atom on average in the coupling's effect on the formation energy.", "The hull is built from a list of measured and predicted phases of these elements, in the same method. Most of those were relaxed by a learned potential and then loosely by DFT, which in a few left the potential's cell as it was.", "In our tests the cohesive energies of 22 transition metals missed by 0.4 eV per atom on average, and a compound carries its elements' errors in proportion.", "The states at the Fermi level are averaged over about 0.1 eV.", "A label such as Y1 counts that element's sites, in the structure's order.", "The formation energy is relative to hcp Y (ferromagnetic in r²SCAN, unlike the real metal; the moments lower that metal by about 40 meV per Y atom), fcc Au and grey Sn.", "Our list of phases has no other structure of this formula, so none was compared.", "r²SCAN puts grey tin, the reference for Sn, about 0.1 eV per atom too far below white tin, the metal (against the real difference in Mehl et al., arXiv:2010.07168). So a metal's formation energy can be about 0.1 eV too high for each Sn atom, as our fit to measured intermetallics also finds, with a wide scatter. That changes its energy above the hull only where elemental Sn is a competing phase."], "values": {"formation_energy_eV_per_atom": -0.776, "energy_above_hull_meV_per_atom": 27, "cohesive_energy_eV_per_atom": 4.61, "band_gap_eV": 0.0, "states_at_fermi_level_per_eV_per_atom": 0.99, "unenhanced_sommerfeld_coefficient_mJ_per_K2_per_mol_of_atoms": 2.34, "density_g_per_cm3": 7.45, "volume_Å3_per_atom": 26.68, "magnetic_order": "none", "formation_energy_with_spin_orbit_eV_per_atom": -0.805, "band_gap_with_spin_orbit_eV": 0.0, "states_at_fermi_level_with_spin_orbit_per_eV_per_atom": 0.96, "dimensions_of_bonding": 3, "is_polar": false, "nearest_neighbours_Å": {"Y–Au": 3.01, "Y–Sn": 3.32}, "neighbours": {"Y1": "4 Au at 3.12 Å, 2 Sn at 3.32 Å and 8 Y at 3.57 Å", "Y2": "3 Au (1 at 3.01 and 2 at 3.02 Å), 2 Sn at 3.34 Å and 7 Y at 3.53 to 3.81 Å", "Au": "8 Y (2 at 3.01, 4 at 3.02 and 2 at 3.12 Å) and 1 Au at 3.07 Å", "Sn": "10 Y (2 at 3.32 and 8 at 3.34 Å)"}, "lowest_mixture_of_other_formulas": [{"formula": "Y2Au", "space_group": "Pnma", "share_of_atoms": 0.5, "formation_energy_eV_per_atom": -0.709, "structure_is_from": "the Materials Project"}, {"formula": "Y5Sn3", "space_group": "P6_3/mcm", "share_of_atoms": 0.333, "formation_energy_eV_per_atom": -0.866, "structure_is_from": "the Materials Project"}, {"formula": "YAu", "space_group": "Cmcm", "share_of_atoms": 0.167, "formation_energy_eV_per_atom": -0.957, "structure_is_from": "the Materials Project"}], "energy_above_that_mixture_meV_per_atom": 27}, "structure": {"cell": {"a": 8.023, "c": 13.263}, "sites": [["Y", "4c", 0, 0, 0], ["Y", "16l", 0.1579, 0.6579, 0.1426], ["Au", "8h", 0.3647, 0.8647, 0], ["Sn", "4a", 0, 0, 0.25]], "relaxed_in": "r²SCAN", "before_relaxation": {"source": "a calculated one from the Alexandria database", "space_group": "I4/mcm", "cell": {"a": 8.043, "c": 13.303}, "sites": [["Y", "4c", 0, 0, 0], ["Y", "16l", 0.1575, 0.6575, 0.1442], ["Au", "8h", 0.3646, 0.8646, 0], ["Sn", "4a", 0, 0, 0.25]]}}, "notes_on_the_results": {"notes": ["No lower state came from starting with parallel or opposed spins. The first, coarse run had moments, which died in the relaxation."]}, "run_times": {"relaxation_and_ground_state": ["The learned potential PET-MAD, first guess at the structure, which DFT may not use (16 atoms): 12 s on 4 vCPUs (AMD EPYC).", "Our DFT code, r²SCAN single point, 7 runs (16 atoms): from 19 s (72 k-points, light settings) to 80 s (75 k-points, spin-polarised, light settings) on 4 vCPUs (Intel Xeon), summing to 4.5 min.", "Our DFT code, r²SCAN single point, 4 runs (spin-polarised, light settings): from 13 s to 25 s (both of those: 16 atoms, 75 k-points) on 16 vCPUs, summing to 71 s.", "Our DFT code, r²SCAN relaxation, 2 runs (16 atoms, 5×5×5 k-mesh, spin-polarised, 4 steps): 24 to 33 s each on 16 vCPUs.", "Our DFT code, r²SCAN single point with band energies (16 atoms, 5×5×5 k-mesh, bands at 59 k-points): 12 s on 16 vCPUs (AMD EPYC).", "Our DFT code, r²SCAN single point with density of states (16 atoms, 75 k-points, 600-point k-mesh for the density of states): 11 s on 16 vCPUs (AMD EPYC).", "Our DFT code, r²SCAN+SOC single point with density of states (16 atoms, 75 k-points, 600-point k-mesh for the density of states): 31 s on 16 vCPUs (AMD EPYC).", "Together these used 67 vCPU-minutes."]}}